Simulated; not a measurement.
{"formula": "Ca3Rh2(SeO3)6", "space_group": "R-3c", "property": "relaxed structure and formation energy", "method": {"name": "r²SCAN", "program": "dft", "known_error": "On oxides and halides in our tests, it missed measured formation enthalpies by 0.07 eV per atom and volumes by 1% on average. Its competing phases and elements may have used any of our builds. Put on one zero, their energies agreed within 0.13 meV per atom in nine of ten, but about one magnetic run in fifty ended in another state."}, "notes": ["A learned potential took the relaxation's first steps, and DFT finished it. No distortion of lower symmetry was looked for, except any that an order of spins or orbitals brings, so the crystal may be unstable against one.", "The hull is built from a list of measured and predicted phases of these elements, in the same method. Most of those were relaxed by a learned potential and then loosely by DFT, which in a few left the potential's cell as it was.", "In our tests the cohesive energies of 22 transition metals missed by 0.4 eV per atom on average, and a compound carries its elements' errors in proportion.", "A label such as Rh1 counts that element's sites, in the structure's order.", "The formation energy is relative to fcc Ca, fcc Rh, trigonal Se and O₂ molecules.", "Our list of phases has no other structure of this formula, so none was compared.", "In our tests on compounds of Rh, Ir, Pd, Pt or Au with oxygen or a halogen, the gap in r²SCAN was typically 30 to 50% narrower than HSE06's, which may itself be too wide."], "values": {"formation_energy_eV_per_atom": -1.486, "energy_above_hull_meV_per_atom": 0, "cohesive_energy_eV_per_atom": 4.36, "band_gap_eV": 2.18, "gap_is_direct": true, "least_direct_gap_eV": 2.18, "density_g_per_cm3": 4.41, "volume_Å3_per_atom": 14.12, "magnetic_order": "none", "dimensions_of_bonding": 3, "is_polar": false, "nearest_neighbours_Å": {"Se–O": 1.66, "Rh–O": 2.03, "Ca–O": 2.42}, "neighbours": {"Ca": "8 O at 2.42 to 2.56 Å [CaO₈ triangular dodecahedron]", "Rh1": "6 O at 2.05 Å [RhO₆ octahedron, angles 87 to 98°]", "Rh2": "6 O at 2.03 Å [RhO₆ octahedron, angles 85 to 95°]", "Se": "3 O (1 at 1.66, 1 at 1.74 and 1 at 1.75 Å) [SeO₃ trigonal pyramid]", "O1": "1 Se at 1.66 Å and 2 Ca at 2.42 and 2.56 Å", "O2 and O3": "1 Se at 1.74 to 1.75 Å, 1 Rh at 2.03 to 2.05 Å (Se–O–Rh 118 to 123°) and 1 Ca at 2.45 to 2.48 Å"}, "shortest_distances_of_other_pairs_Å": {"Ca–Rh": 3.46}, "lowest_mixture_of_other_formulas": [{"formula": "CaSe2O5", "space_group": "Pbca", "share_of_atoms": 0.644, "formation_energy_eV_per_atom": -1.571, "structure_is_from": "the Materials Project"}, {"formula": "RhO2", "space_group": "P4_2/mnm", "share_of_atoms": 0.19, "formation_energy_eV_per_atom": -0.956, "structure_is_from": "the Materials Project"}, {"formula": "Ca2(Se2O5)(SeO3)", "space_group": "P-1", "share_of_atoms": 0.149, "formation_energy_eV_per_atom": -1.759, "structure_is_from": "the Materials Project"}, {"formula": "RhSe2", "space_group": "Pnma", "share_of_atoms": 0.017, "formation_energy_eV_per_atom": -0.517, "structure_is_from": "the Materials Project"}], "energy_above_that_mixture_meV_per_atom": -22}, "structure": {"cell": {"a": 8.489, "c": 39.378}, "sites": [["Ca", "18e", 0.4076, 0, 0.25], ["Rh", "6a", 0, 0, 0.25], ["Rh", "6b", 0, 0, 0], ["Se", "36f", 0.0119, 0.2984, 0.8035], ["O", "36f", 0.0608, 0.2298, 0.3913], ["O", "36f", 0.0661, 0.211, 0.032], ["O", "36f", 0.0948, 0.2207, 0.2183]], "relaxed_in": "r²SCAN", "before_relaxation": {"source": "a guess, made by putting other elements into another crystal's structure, and relaxing or resizing it with learned potentials", "space_group": "R-3c", "cell": {"a": 8.507, "c": 39.548}, "sites": [["Ca", "18e", 0.4077, 0, 0.25], ["Rh", "6a", 0, 0, 0.25], ["Rh", "6b", 0, 0, 0], ["Se", "36f", 0.0112, 0.2972, 0.8033], ["O", "36f", 0.0592, 0.2297, 0.3914], ["O", "36f", 0.0672, 0.212, 0.0318], ["O", "36f", 0.0946, 0.221, 0.2186]]}}, "notes_on_the_results": {"notes": ["Through its 8 O, Ca shares edges with 1 Rh and 2 Se, and corners with 4 Ca, 2 Rh and 4 Se. Through its 6 O, Rh1 shares edges with 3 Ca, and corners with 6 Se. Through its 6 O, Rh2 shares corners with 6 Ca and 6 Se. Through its 3 O, Se shares an edge with 1 Ca, and corners with 2 Ca and 2 Rh.", "The relaxed crystal is itself among the listed phases, one built by analogy with a form of Ca₃Fe₂Se₆O₁₈.", "No moments survive from a start with parallel spins.", "The band gap is direct, at the zone-boundary point k = (0, 0.5, 1). Here k is in the reciprocal axes of the conventional cell."]}, "run_times": {"relaxation_and_ground_state": ["The learned potential PET-MAD, first guess at the structure, which DFT may not use (58 atoms): 13 s on 4 vCPUs (AMD EPYC).", "r²SCAN single point, 2 runs (58 atoms): 15 s (49 k-points) and 16 s (16 k-points, spin-polarised) on 16 vCPUs (Intel Xeon).", "r²SCAN relaxation (58 atoms, 16 k-points, 6 steps): 29 s on 16 vCPUs (Intel Xeon).", "r²SCAN single point with band energies, 2 runs (58 atoms, 16 k-points): 13 s (bands at 5 k-points) and 31 s (bands at 28 k-points) on 16 vCPUs (Intel Xeon).", "Together these used 29 vCPU-minutes."]}}